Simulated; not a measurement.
{"formula": "GdNpCl6", "space_group": "C2", "property": "Mössbauer parameters", "of": {"nucleus": "155Gd"}, "method": {"name": "r²SCAN+rVV10", "program": "dft", "known_error": "In our tests its isomer shifts missed 17 measured ones by 0.02 mm/s on average, of a range of 0.7."}, "notes": ["The parameters are for atoms at rest. Velocities are for the γ ray of 86.5 keV. The coupling is eQVzz, for the ground level's tabulated quadrupole moment Q of +1270 mb (Stone, IAEA, INDC(NDS)-0833, 2021).", "The isomer shift is against a source in SmPd₃, from the density at the nucleus by a straight line that is fitted to the measured shifts of 17 sites. Thirteen of those sites are in closely related silicides, and none is in an oxide. In our tests on three metals, Vzz was 0.4 to 1.6 times the measured one.", "Spin–orbit coupling is left out, which can move the gradients at and beside Gd and Np. In our tests it moved some heavy elements' by next to nothing, and Bi's in Bi₂Se₃ by over half.", "The gradients are those of the magnetic state, whose order, uneven filling of the orbitals or slight distortion can give a site a gradient or an asymmetry that the structure's symmetry forbids.", "The remaining notes are on the crystal's structure and ground state.", "A partly filled 5f shell has several states in r²SCAN, and a calculation can end in one that is up to 0.1 eV per atom above the lowest, with another gap and another ranking of the magnetic orders.", "The ground state's moments on neptunium are the spins alone, without the orbital moments that spin–orbit coupling brings. The real moments on neptunium, and their order, may be quite different, or they may vanish.", "r²SCAN puts the filled 5f levels of neptunium too high and the empty ones too low, so the real gap may be much wider than r²SCAN's, as it was by 1.5 to 2 eV in our tests of three dioxides.", "With spin–orbit coupling a gap in r²SCAN+rVV10 is usually too narrow, so it needn't be nearer the real one than the gap without.", "r²SCAN+rVV10 can choose the wrong magnetic order, or give one to a crystal that really has none."], "caution": "The crystal's structure or ground state is in some doubt; see the notes after the results.", "values": {"sites": {"Gd": {"isomer_shift_mm_per_s": 0.54, "quadrupole_coupling_mm_per_s": 1.96, "Vzz_1e21_V_per_m2": 4.44, "asymmetry": 0.42, "Vzz_axis": "at 54° to its shortest bond (to Cl)"}}}, "structure": {"cell": {"a": 7.082, "b": 12.313, "c": 6.266, "beta": 112.21}, "sites": [["Gd", "2a", 0, 0, 0], ["Np", "2a", 0, 0.6693, 0], ["Cl", "4c", 0.2205, 0.8387, 0.2609], ["Cl", "4c", 0.2369, 0.0095, 0.7542], ["Cl", "4c", 0.2449, 0.6543, 0.7488]], "relaxed_in": "r²SCAN+rVV10", "starting_structure": "a calculated one from the Open Quantum Materials Database"}, "ground_state": {"method": "r²SCAN+rVV10", "program": "dft", "energy_above_hull_meV_per_atom": 106, "magnetic_order": "antiferromagnetic"}, "notes_on_the_results": {"notes": ["No hyperfine field is given, since in our tests at Eu and Gd its contact part was 3 to 8 times the whole measured field.", "The remaining notes are on the crystal's structure and ground state.", "In its magnetic order, a distortion strains the crystal by up to 2.1% and shifts atoms by up to 0.06 Å, which is averaged out in the structure that is given."]}, "run_times": {"this_property": ["r²SCAN+rVV10 single point with electric field gradients (16 atoms, 96 k-points, spin-polarised): 25 min on 16 vCPUs (Intel Xeon)."]}}